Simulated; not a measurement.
{"formula": "Sr2AlWO6", "space_group": "I4/mmm", "property": "electronic permittivity and Born charges", "method": {"name": "HSE06 perturbation theory, with the ions held, on the structure from r²SCAN+U (U = 3 eV on W), in its magnetic order and averaged over that order's domains", "program": "dft", "known_error": "In our tests of HSE06 on 15 magnetic insulators, beside four in which it gave no value or didn't finish, the electronic permittivity was typically 6% from the measured one, and no crystal's mean error was much over 10%, except in two compounds of Eu, whose values were 20 and 51% too high, but no tested crystal had a moment on a 4d or 5d metal."}, "notes": ["The indices and the reflectance, at normal incidence, hold well below the gap and above the vibrations, and the polarisability is by Clausius and Mossotti's relation. A single permittivity is a mean over directions, and the single index and the reflectance follow from the mean electronic permittivity. The principal indices are listed lowest first, and the birefringence is their spread.", "Tensors have x along a and y in the plane of a and b, and a Born tensor is that of the atom at its site's listed position, with a row for each direction of the field. An element's sites are numbered in the structure's order.", "The structure's stability wasn't tested in HSE06.", "The values leave out spin–orbit coupling.", "The remaining notes are on the crystal's structure and ground state.", "The gap in r²SCAN+U may be too narrow, but a U on Mo or W can also open a gap in a crystal that is really a metal.", "The magnetic orders were compared without spin–orbit coupling, which is strong on W, and can change which is lowest.", "r²SCAN+U can choose the wrong magnetic order, or give one to a crystal that really has none.", "A U can give moments to a compound with one d electron that really has none, as it does the metal SrVO₃, and VO₂, whose ions really pair."], "caution": "Some of these results are doubtful; see the notes after them.", "structure": {"cell": {"a": 5.54, "c": 7.626}, "sites": [["Sr", "4d", 0, 0.5, 0.25], ["Al", "2a", 0, 0, 0], ["W", "2b", 0, 0, 0.5], ["O", "4e", 0, 0, 0.2503], ["O", "8h", 0.2437, 0.2437, 0]], "relaxed_in": "r²SCAN+U (U = 3 eV on W)", "starting_structure": "a calculated one, made by putting other elements into a structure from the Materials Project or the Crystallography Open Database and relaxing it with the learned potential PET-OMat"}, "values": {"electronic_permittivity": 4.25, "refractive_index": 2.06, "principal_refractive_indices": [2.049, 2.066, 2.066], "birefringence": 0.017, "reflectance_below_the_gap": 0.12, "electronic_polarisability_Å3_per_formula_unit": 14.5, "electronic_permittivity_tensor": [[4.27, 0, 0], [0, 4.27, 0], [0, 0, 4.2]], "born_charges_e": [{"site": "Sr", "mean": 2.58, "tensor": [[2.56, 0, 0], [0, 2.56, 0], [0, 0, 2.64]]}, {"site": "Al", "mean": 4.1, "tensor": [[4.07, 0, 0], [0, 4.07, 0], [0, 0, 4.16]]}, {"site": "W", "mean": 5.75, "tensor": [[5.41, 0, 0], [0, 5.41, 0], [0, 0, 6.44]]}, {"site": "O1", "mean": -2.56, "tensor": [[-1.8, 0, 0], [0, -1.8, 0], [0, 0, -4.07]]}, {"site": "O2", "mean": -2.48, "tensor": [[-2.75, -0.98, 0], [-0.98, -2.75, 0], [0, 0, -1.93]]}]}, "ground_state": {"method": "r²SCAN+U", "program": "dft", "energy_above_hull_meV_per_atom": 15, "magnetic_order": "antiferromagnetic"}, "notes_on_the_results": {"notes": ["Where the gap without exact exchange is narrow or closed, as it is here, HSE06's electronic permittivity can be far off.", "The remaining notes are on the crystal's structure and ground state.", "The crystal's relaxation began in space group C2/m with 10 atoms in the primitive cell, and ended within 0.03 Å of the higher symmetry of space group I4/mmm.", "The lowest calculated mixture of competing phases rests on the fitted energy of W, with which that metal's compounds are usually off by 0.1 eV for each of its atoms, and seldom by over 0.3. Alloys and other metal-rich compounds of W are left out in r²SCAN+U, and one of them might lower the mixture."]}, "run_times": {"this_property": ["HSE06 single point (20 atoms, 36 k-points, spin-polarised): 15 min on 16 vCPUs (AMD EPYC).", "HSE06 DFPT permittivity and Born charges with their ground state (20 atoms, 36 k-points, further k-points of its own for the field's response, spin-polarised): 12 min on 32 vCPUs (AMD EPYC).", "Together these used 11 vCPU-hours."]}}